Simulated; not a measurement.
{"formula": "Sr2RhO3", "space_group": "Immm", "property": "surface energy and band edges", "of": {"face": "(1 1 0)", "terminations": ["Sr2RhO2, with O at 1.31 Å beneath it as cut", "O, with Sr2RhO2 at 1.31 Å beneath it as cut"]}, "method": {"name": "r²SCAN on a slab, with HSE06 for the band edges that are marked so", "program": "dft"}, "notes": ["The cut breaks 17.5 Sr–O (2.63 to 2.65 Å) and 2.9 Rh–O (1.90 to 1.94 Å) bonds per nm², for the two new faces together.", "The slab's two sides differ, so its energy and stress are their means, and any pair of numbers is in the order of the terminations.", "The slab is bare and stoichiometric. A learned potential (PET-OMat) chose its cut and starting positions, from which r²SCAN relaxed it, with its middle held.", "The remaining notes are on the crystal's structure and ground state.", "r²SCAN can choose the wrong magnetic order, or give one to a crystal that really has none."], "caution": "Some of these results are doubtful; see the notes after them.", "structure": {"cell": {"a": 3.61, "b": 3.837, "c": 12.987}, "sites": [["Sr", "4i", 0, 0, 0.3511], ["Rh", "2a", 0, 0, 0], ["O", "2d", 0.5, 0, 0.5], ["O", "4i", 0, 0, 0.1609]], "relaxed_in": "r²SCAN", "starting_structure": "a calculated one from the Alexandria database", "slab": {"atoms": 144, "thickness_A": 15.8, "surface_cell": {"a": 7.01, "b": 19.55, "gamma": 92.7}}}, "values": {"mean_surface_energy_J_per_m2": null, "ionisation_energy_eV": null, "electron_affinity_eV": null}, "ground_state": {"method": "r²SCAN", "program": "dft", "energy_above_hull_meV_per_atom": 14, "magnetic_order": "antiferromagnetic"}, "notes_on_the_results": {"notes": ["Those differ slightly, which adds to the error of any difference between the runs, and can by itself fail a check.", "The slab, or the cell that it's set against, may not have kept the crystal's state of spins and orbitals. So its figures are unreliable, and none is given as a value.", "The remaining notes are on the crystal's structure and ground state.", "In its magnetic order, a distortion shifts atoms by up to 0.02 Å, which is averaged out in the structure that is given.", "Without a U, the gap in r²SCAN of a compound with moments on an open d shell can be several times too narrow.", "The ground state leaves out spin–orbit coupling, which is strong on Rh, and can change or remove the moments, and with them the order and any gap."], "on_the_method": {"known_error": "None applies, since it gives no value."}}, "run_times": {"this_property": ["The learned potential PET-OMat, first guess at the structure, which DFT may not use (24 atoms): 14 s on 4 vCPUs (Intel Xeon).", "The learned potential PET-OMat, screening and relaxations of candidate slabs, 4 runs: from 61 s (at most 96 atoms, 1 face) to 3.6 min (at most 200 atoms, 5 faces) on 16 vCPUs, summing to 8.9 min.", "r²SCAN relaxation in a fixed cell, 6 runs (spin-polarised, cell with vacuum): from 44 s (48 atoms, 14 k-points, 4 steps) to 11 min (144 atoms, 8 k-points, 7 steps) on 16 vCPUs, summing to 29 min.", "r²SCAN single point, 16 runs (spin-polarised): from 23 s (24 atoms, 80 k-points) to 8.2 min (144 atoms, 8 k-points, cell with vacuum) on 16 vCPUs, summing to 40 min.", "r²SCAN single point with band energies, 5 runs (spin-polarised): from 11 s (24 atoms, 100 k-points, bands at 1 k-point) to 15 min (144 atoms, 8 k-points, bands at 11 k-points, cell with vacuum) on 16 vCPUs, summing to 33 min.", "r²SCAN single point with band energies (24 atoms, 24 k-points, bands at 1 k-point, spin-polarised): 16 s on 4 vCPUs (AMD EPYC).", "HSE06 single point with band energies, 2 runs (24 atoms, 24 k-points, bands at 7 k-points, spin-polarised): 64 s to 2.3 min each on 16 vCPUs (AMD EPYC).", "PBEsol+U single point, 2 runs (24 atoms, 12 k-points, spin-polarised): 16 to 18 s each on 4 vCPUs (AMD EPYC).", "PBEsol+U search for the lowest filling of the orbitals (24 atoms, 12 k-points, spin-polarised, light settings): 8.3 min on 4 vCPUs (AMD EPYC).", "HSE06 single point, 3 runs (spin-polarised, cell with vacuum): from 13 min (48 atoms, 10 k-points) to 25 min (96 atoms, 3 k-points) on 16 vCPUs (AMD EPYC), summing to 53 min.", "HSE06 single point (72 atoms, 6 k-points, spin-polarised, cell with vacuum): 23 min on 32 vCPUs (Intel Xeon).", "r²SCAN single point (144 atoms, 8 k-points, spin-polarised, cell with vacuum): 52 min on 32 vCPUs (AMD EPYC).", "r²SCAN relaxation in a fixed cell (96 atoms, 8 k-points, spin-polarised, cell with vacuum, 10 steps): 4.2 h on 16 vCPUs (AMD EPYC).", "r²SCAN relaxation in a fixed cell (144 atoms, 8 k-points, spin-polarised, cell with vacuum, 12 steps): 7.0 h on 32 vCPUs (Intel Xeon).", "Together these used 377 vCPU-hours.", "These runs were for 4 cuts of its faces together."]}}